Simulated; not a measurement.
{"formula": "EuPd2Al3", "space_group": "P6/mmm", "property": "orbital make-up of the electronic states", "method": {"name": "r²SCAN, with Löwdin's projections of the states", "program": "our DFT code", "known_error": "In our tests on 61 crystals, our DFT code and VASP agreed within 0.05 eV on a centre and 1 point on a share nine times in ten, but another choice of orbitals often changes a share by 10 to 60% of itself, and typically moves a centre by 0.1 eV, or by 0.3 for an early metal's d and 0.7 for a metal's p."}, "notes": ["Our DFT code projects the states on free atoms' orbitals, made orthogonal by Löwdin's method, and our own script averages over energy, so counts and shares are approximate.", "A shell's centre is the mean energy of the middle 80% of its filled states, over all its element's atoms, and its marks are the means around their 10% and 90% points. Its count includes its share of the bonds, so a formally empty shell has one too.", "Energies are from the Fermi level, and states are counted down to −12 eV, or −17 for Eu 5d and Al 3p. A shell may have gaps between its marks, so its centre is a mean and needn't be a level. Weight in a distant band can pull a mark far out, and the centre too.", "Densities of states are of both spins, and are converged to about 5%, except beside narrow peaks and in dips. Those at the Fermi level are averaged over about 0.1 eV, so beside a steep edge they take in its tail.", "The rest of the states lies in shells that aren't named, such as most elements' outer s, or in no orbital, as between the atoms. Most metals' empty p shells aren't projected on, so their neighbours' counts and shares take in part of that weight.", "The d shell of Eu is wide enough to take in part of the neighbours' states, so its weight in the filled states and at the Fermi level can be too high.", "These states are calculated without spin–orbit coupling, which would split Eu 4f.", "The remaining notes are on the crystal's structure and ground state.", "r²SCAN puts Eu's filled 4f levels too high, which narrows the gap of a compound of divalent Eu or closes it, and its volume can be 5% too small.", "r²SCAN can choose the wrong magnetic order in a metal."], "caution": "The crystal's structure or ground state is in some doubt; see the notes after the results.", "structure": {"cell": {"a": 9.443, "c": 4.262}, "sites": [["Eu", "1a", 0, 0, 0], ["Eu", "2d", "1/3", "2/3", 0.5], ["Pd", "6l", 0.1844, 0.3688, 0], ["Al", "3f", 0.5, 0, 0], ["Al", "6k", 0.3029, 0, 0.5]], "relaxed_in": "r²SCAN", "starting_structure": "a measured one from the Crystallography Open Database"}, "values": {"filled_shells": {"Eu 5d": {"electrons_per_atom": 1.7, "centre_eV": -3.07, "lower_mark_eV": -6.9, "upper_mark_eV": -0.3}, "Eu 4f": {"electrons_per_atom": 6.8, "centre_eV": -0.25, "lower_mark_eV": -0.4, "upper_mark_eV": -0.1}, "Pd 4d": {"electrons_per_atom": 9.3, "centre_eV": -3.85, "lower_mark_eV": -5.3, "upper_mark_eV": -2.4}, "Al 3p": {"electrons_per_atom": 2.1, "centre_eV": -3.19, "lower_mark_eV": -6.8, "upper_mark_eV": -0.6}}, "states_at_the_fermi_level_per_eV_per_atom": 0.73, "mean_states_per_eV_per_atom_in_ranges_from_the_fermi_level": {"−1.5 to 0 eV": 1.18, "−0.3 to 0 eV": 3.17, "0 to 0.3 eV": 0.44, "0 to 1.5 eV": 0.38}, "shares_at_the_fermi_level_percent": {"Eu 4f": 50, "Al 3p": 24, "Eu 5d": 12, "Pd 4d": 7, "the rest": 8}, "states_at_the_fermi_level_per_eV_per_atom_of_its_element": {"Eu 5d": 0.51, "Eu 4f": 2.21, "Pd 4d": 0.16, "Al 3p": 0.35}}, "ground_state": {"method": "r²SCAN", "program": "our DFT code", "energy_above_hull_meV_per_atom": 0, "magnetic_order": "ferromagnetic", "kind_of_order_is_decided_in_this_method": false}, "notes_on_the_results": {"notes": ["Within 1.5 eV of the Fermi level the density of states, per eV and atom and averaged over about 0.1 eV, is highest (4.42) at −0.25 eV. It stays above half of that from −0.38 to −0.12 eV. Within 1.5 eV of the Fermi level it is lowest (0.33) at +0.35 eV.", "The remaining notes are on the crystal's structure and ground state.", "The magnetic order is undecided, since the lowest states are too close to rank with confidence."]}, "run_times": {"this_property": ["Our DFT code, r²SCAN single point with density of states (18 atoms, 200 k-points, 1,024-point k-mesh for the density of states, spin-polarised): 93 s on 16 vCPUs (AMD EPYC)."]}}